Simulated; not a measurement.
{"formula": "Ag5Se2S", "space_group": "Imm2", "property": "optical response and colour of a metal", "method": {"name": "r²SCAN", "program": "dft", "known_error": "In our tests on 21 metals, its reflectance near 633 nm missed the measured one by 4 percentage points in the median, but by 19 to 28 in copper, TiN and AuAl₂, and in an earlier test by 38 in VN."}, "notes": ["The spectrum is that of independent particles, without local fields or spin–orbit coupling. The free electrons' damping isn't calculated, but taken as 0.1 eV. The transitions between bands are smeared by 0.1 eV, and their lifetimes, which would smooth peaks and dips, are left out.", "A reflectance is a flat surface's at normal incidence, and the colour is that of its mirror reflection in daylight. They and ε are means over polarisations. The film is free-standing and has that mean ε, and the sunlight is AM1.5G. The sphere is far smaller than the wavelength, and a value for a range is a mean over photon energy.", "r²SCAN puts the filled d bands of Ag too high, so any transitions from them begin too low, in a true metal by some tenths of an eV.", "The lowest plasmon is taken as the first energy at which ε₁ rises through zero with an ε₂ under 2, or under 5 if that zero is sharp. The strongest peak of energy loss can lie far higher."], "values": {"unscreened_plasma_energy_of_free_electrons_eV": 2.69, "least_unscreened_plasma_energy_over_polarisations_eV": 2.56, "polarisation_of_plasmon_and_onset": "along a", "lowest_plasmon_eV": 1.28, "interband_onset_eV": null, "width_of_clear_window_above_plasmon_eV": 0.0, "reflectance_percent": {"450 nm": 25, "550 nm": 26, "633 nm": 23, "650 nm": 22}, "permittivity_at_633_nm": {"ε1": 6.7, "ε2": 3.2}, "interband_ε2": {"0.5 eV": 11, "0.75 eV": 15, "1 eV": 3.8, "1.25 eV": 1.8, "1.5 eV": 1.6, "2 eV": 3.3, "3 eV": 4.5, "5 eV": 7.1}, "colour_CIELAB": {"L*": 57, "a*": -4, "b*": 1, "C*": 4}, "sunlight_absorbed_by_an_opaque_piece_percent": 70, "daylight_through_a_10_nm_film_percent": 60, "width_of_hyperbolic_range_eV": 0.0, "absorption_of_a_small_sphere_in_water_um2_per_um3": {"400 to 700 nm": 11, "700 to 1350 nm": 14}, "mean_interband_ε2_from_800_to_2500_nm": 6.8}, "structure": {"cell": {"a": 4.429, "b": 12.724, "c": 6.223}, "sites": [["Ag", "2a", 0, 0, 0], ["Ag", "4d", 0, 0.3316, 0.4221], ["Ag", "4d", 0, 0.3319, 0.9092], ["Se", "4d", 0, 0.1528, 0.6682], ["S", "2b", 0, 0.5, 0.6855]], "relaxed_in": "r²SCAN", "starting_structure": "a calculated one from the Alexandria database"}, "ground_state": {"method": "r²SCAN", "program": "dft", "energy_above_hull_meV_per_atom": 58, "magnetic_order": "none"}, "notes_on_the_results": {"notes": ["The free electrons' plasma energy is 2.69 eV (2.9 along a, 2.6 along b and 2.6 along c). The plasmon is given for light polarised along a, where the crystal conducts best. With the transitions between bands, the lowest plasmon lies at 1.28 eV, where that polarisation's ε₁ rises through zero and ε₂, with the free electrons' part, is 1.9. By axis, the lowest plasmons are: 1.28 eV along a, none under 8 eV (a zero at 1.19 eV is too damped) along b and none under 8 eV (a zero at 1.26 eV is too damped) along c.", "Up to 8 eV, the mean ε₂ of the transitions between bands has local peaks of 17 at 0.6 eV, 5.2 at 2.4 eV and 7.1 at 6.8 eV. For light polarised along a, the ε₂ of the transitions between bands is already over 1 at 0.3 eV, the lowest energy that is looked at, so no onset is given. It is over 1 at the plasmon, so no clear window, in which it would stay under 1, opens there.", "Between 0.5 and 5 eV, a small sphere of it in water absorbs with its most prominent peak at 1.13 eV, where its cross-section for each volume is 39 μm² per μm³ and ε is −3.4 + 2.2i for the polarisation that absorbs most. The sphere's plasmon needs ε₁ near −3.5 and a small ε₂.", "From 7.09 eV to 7.27 eV, ε₁ is negative for one polarisation and positive for another, and that is the widest of several such stretches. But to count as hyperbolic it has to be larger in size than ε₂ in both, and no such range is 0.05 eV wide. Within that stretch it comes nearest at 7.17 eV, where ε is −0.37 + 6.7i along a, 0.17 + 6.7i along b and 0.35 + 6.5i along c."]}, "run_times": {"this_property": ["r²SCAN single point with independent-particle optics (8 atoms, 360 k-points, 180-point k-mesh for the optics, 117 bands, k·p interpolation between the k-points): 86 s on 4 vCPUs (AMD EPYC)."]}}